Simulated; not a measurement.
{"formula": "Ni2Pd3Zn", "space_group": "Cmmm", "property": "plasma frequency and Fermi velocity", "method": {"name": "r²SCAN", "program": "The DFT code and BoltzTraP2 26.3.1", "known_error": "In our tests on 28 metals, its plasma frequencies missed the measured ones by 13% in the median and were mostly too high, most of all in the magnets Fe and FeSn, at 1.7 and 2.6 times the measured."}, "notes": ["BoltzTraP2 interpolated the bands from 1530 irreducible k-points. The sums over the Fermi surface are at 300 K, without spin–orbit coupling. The plasma frequency is Drude's, unscreened. All electrons are taken to have one mean free path λ, which isn't calculated. Correlations that make electrons heavier are left out.", "These are the figures of the magnetic order that is given, and can change much with that order.", "The remaining notes are on the crystal's structure and ground state.", "r²SCAN can give a metal moments that are too large, or that the real one lacks, and can choose the wrong order."], "values": {"plasma_frequency_eV": 4.28, "rms_fermi_velocity_1e5_m_per_s": 4.24, "resistivity_times_mean_free_path_1e-16_ohm_m2": 15.3, "lowest_plasma_frequency_eV": 4.08, "highest_plasma_frequency_eV": 4.5, "resistivity_times_mean_free_path_along_best_axis_1e-16_ohm_m2": 14.3, "resistivity_times_mean_free_path_along_worst_axis_1e-16_ohm_m2": 17.0, "spin_polarisation_of_current_percent": 58}, "structure": {"cell": {"a": 4.226, "b": 12.67, "c": 5.972}, "sites": [["Ni", "2a", 0, 0, 0], ["Ni", "2d", 0, 0, 0.5], ["Ni", "4i", 0, 0.3326, 0], ["Pd", "4l", 0, 0.5, 0.2464], ["Pd", "8n", 0, 0.1668, 0.2483], ["Zn", "4j", 0, 0.3366, 0.5]], "relaxed_in": "r²SCAN", "starting_structure": "a calculated one from the Alexandria database"}, "ground_state": {"method": "r²SCAN", "program": "dft", "energy_above_hull_meV_per_atom": 76, "magnetic_order": "ferromagnetic"}, "notes_on_the_results": {"notes": ["The plasma frequency is 4.50 eV along a, 4.25 along c and 4.08 along b, with a root mean square of 4.28.", "The resistivity times λ is 14.3 × 10⁻¹⁶ Ω m² along a, 14.9 along c and 17.0 along b, with a harmonic mean of 15.3.", "The mean plasma frequency is 3.80 eV for the majority spin and 1.97 eV for the minority spin, which add in squares. In these sums the two spins have 0.09 and 0.43 states per eV and atom, with root-mean-square velocities of 8.95 and 2.15 × 10⁵ m/s. With one relaxation time, the current's spin polarisation is 58%, in favour of the majority spin."]}, "run_times": {"this_property": ["r²SCAN single point with band energies, 11 runs (12 atoms, 540 k-points, spin-polarised): from 47 s (bands at 99 k-points) to 1.9 min (bands at 320 k-points) on 16 vCPUs (Intel Xeon), summing to 14 min.", "BoltzTraP2, band interpolation and Boltzmann transport, 4 runs (12 atoms): from 19 s (16 bands, 99 irreducible k-points) to 30 s (17 bands, 1,530 irreducible k-points) on 4 vCPUs (AMD EPYC), summing to 95 s.", "Together these used 3.9 vCPU-hours."]}}